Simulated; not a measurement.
{"material": "amorphous Zr₀.₆Hf₀.₄O₂ on Ge", "family": "amorphous insulators on silicon, germanium and other cubic channels", "design": {"channel": "Ge", "host": "Zr", "guest": "Hf", "share": 0.4, "nitrogen": 0}, "what": "one periodic stack of amorphous Zr₀.₆Hf₀.₄O₂ and Ge(001), with two interfaces", "formula": "Hf16Zr24Ge88O96", "method": "A stack is periodic, with two abrupt interfaces on Ge(001), and has no native oxide, interlayer, hydrogen or fixed charge. The insulator has just enough extra anions to take the electrons of the faces' cut bonds. The insulator was melted and quenched between the faces by the learned potential PET-MAD, with every mass set to 25 u, under restraints that keep the channel whole, its back bonds free of anions, the anions apart and the film unpolarised. Then r²SCAN relaxed it for up to about eight steps at one k-point, with the channel's inner planes held, and lined up the two sides by the potentials at their atoms. The insulator's edges are medians over 6 cells of the glass alone, which PET-MAD quenched and r²SCAN relaxed. They are from PBE0 with 1/ε∞ of exact exchange, in one snapshot of PET-MAD's zero-point and 300 K vibrations. The channel's edges are HSE06's at r²SCAN's lattice, with the valence edge raised as spin–orbit coupling raises r²SCAN's. The code is our DFT code, but for the channel's lattice and spin–orbit shift and the glass's ε∞, which are VASP's.", "check_against_measurements": {"summary": "This method failed its check, against internal photoemission from one group on 12 channels and photoemission from seven groups on silicon. Between channels, a change in the insulator's conduction edge over the channel's valence edge was 0.68 eV off (root mean square), where 0.5 was allowed and predicting no change gives 0.70. A change of insulator was 0.69 eV off for electrons, against 0.64, and 0.87 for holes, against 0.92. Without silica, both were about twice as far off as predicting no change. Against internal photoemission, the conduction edges of insulators other than silica lay 0.5 eV too low on silicon, on average, and 0.5 eV too high on germanium. Barriers for holes were 0.7 eV too high on average, and Al₂O₃'s and HfO₂'s on silicon 0.9 to 2.3 eV too high. Nine of the alloy channels weren't compared, SiGe among them. The channel's gap, which the barrier for electrons subtracts, is unchecked, as are the density, the permittivity and the bonds.", "properties": {}}, "caveats": ["The potential feels no long-range field, and it sets where the ions near the interface end up, and so the interface's dipole. Melting eight pairs again in r²SCAN moved their mean barriers by up to 0.7 eV, and the standard errors leave that out.", "A stack has a gap if r²SCAN gives it over 0.3 eV at its one k-point. The others are averaged in, and the mean is unsound if they are the majority.", "By our own rule, a cell is partly crystallised if its cations' strongest Bragg peak is over half a perfect crystal's. Glassy ones have 0.15 to 0.4 of it, and some lie between.", "The hybrid's gaps of these glasses can miss those of real films by about 2 eV either way. Silica's is 9.9 eV against a measured 8.9 (Afanas'ev and Stesmans, 2000)."], "this_stack": {"electron_barrier_ev": 2.34, "hole_barrier_ev": 2.674, "r2scan_gap_at_one_k_point_ev": 0.734}, "mean_of_all_stacks": {"electron_barrier_ev": 2.233, "hole_barrier_ev": 2.783, "percent_with_a_gap": 100.0}, "partly_crystallised": false, "strongest_bragg_peak_of_the_cations": 0.373, "mean_atom_of_the_channel_faces": {"bonds_to_insulator_anions": 2.0, "bonds_to_insulator_cations": 0.0, "bonds_along_the_face": 0.0, "share_with_under_four_bonds": 0.0}, "largest_force_left_ev_angstrom": 0.086, "quench_ps": 14.1, "structure_from_learned_potential": {"lattice_angstrom": [[11.361, 0.0, 0.0], [0.0, 11.361, 0.0], [0.0, 0.0, 30.33]], "sites_fractional": [["Ge", 0.0283, 0.0243, 0.4761], ["Ge", 0.2455, 0.2234, 0.4704], ["Ge", 0.9773, 0.4772, 0.4718], ["Ge", 0.2711, 0.7711, 0.4717], ["Ge", 0.4821, 0.9885, 0.4672], ["Ge", 0.7816, 0.251, 0.4733], ["Ge", 0.4923, 0.4996, 0.4684], ["Ge", 0.728, 0.7169, 0.4721], ["Ge", 0.1266, 0.3698, 0.4268], ["Ge", 0.372, 0.1188, 0.4185], ["Ge", 0.1229, 0.8752, 0.4266], ["Ge", 0.3671, 0.6258, 0.4223], ["Ge", 0.6231, 0.3579, 0.4266], ["Ge", 0.8893, 0.1213, 0.4233], ["Ge", 0.6287, 0.8728, 0.4259], ["Ge", 0.8738, 0.6184, 0.4234], ["Ge", 0.0041, 0.2519, 0.3757], ["Ge", 0.2438, 0.994, 0.3749], ["Ge", 0.9985, 0.7497, 0.3781], ["Ge", 0.245, 0.4971, 0.3769], ["Ge", 0.499, 0.2472, 0.3754], ["Ge", 0.7532, 0.9993, 0.3779], ["Ge", 0.5015, 0.7499, 0.3766], ["Ge", 0.7445, 0.4931, 0.3772], ["Ge", 0.125, 0.125, 0.3277], ["Ge", 0.375, 0.375, 0.3277], ["Ge", 0.125, 0.625, 0.3277], ["Ge", 0.375, 0.875, 0.3277], ["Ge", 0.625, 0.125, 0.3277], ["Ge", 0.875, 0.375, 0.3277], ["Ge", 0.625, 0.625, 0.3277], ["Ge", 0.875, 0.875, 0.3277], ["Ge", 0.0, 0.0, 0.2809], ["Ge", 0.25, 0.25, 0.2809], ["Ge", 0.0, 0.5, 0.2809], ["Ge", 0.25, 0.75, 0.2809], ["Ge", 0.5, 0.0, 0.2809], ["Ge", 0.75, 0.25, 0.2809], ["Ge", 0.5, 0.5, 0.2809], ["Ge", 0.75, 0.75, 0.2809], ["Ge", 0.125, 0.375, 0.2341], ["Ge", 0.375, 0.125, 0.2341], ["Ge", 0.125, 0.875, 0.2341], ["Ge", 0.375, 0.625, 0.2341], ["Ge", 0.625, 0.375, 0.2341], ["Ge", 0.875, 0.125, 0.2341], ["Ge", 0.625, 0.875, 0.2341], ["Ge", 0.875, 0.625, 0.2341], ["Ge", 0.0, 0.25, 0.1873], ["Ge", 0.25, 0.0, 0.1873], ["Ge", 0.0, 0.75, 0.1873], ["Ge", 0.25, 0.5, 0.1873], ["Ge", 0.5, 0.25, 0.1873], ["Ge", 0.75, 0.0, 0.1873], ["Ge", 0.5, 0.75, 0.1873], ["Ge", 0.75, 0.5, 0.1873], ["Ge", 0.125, 0.125, 0.1405], ["Ge", 0.375, 0.375, 0.1405], ["Ge", 0.125, 0.625, 0.1405], ["Ge", 0.375, 0.875, 0.1405], ["Ge", 0.625, 0.125, 0.1405], ["Ge", 0.875, 0.375, 0.1405], ["Ge", 0.625, 0.625, 0.1405], ["Ge", 0.875, 0.875, 0.1405], ["Ge", 0.0063, 0.9962, 0.0912], ["Ge", 0.2555, 0.2462, 0.0914], ["Ge", 0.0041, 0.5011, 0.0938], ["Ge", 0.2523, 0.7482, 0.0931], ["Ge", 0.5061, 0.9996, 0.0922], ["Ge", 0.7558, 0.246, 0.0938], ["Ge", 0.5035, 0.4973, 0.0926], ["Ge", 0.7554, 0.7473, 0.0922], ["Ge", 0.1326, 0.3793, 0.048], ["Ge", 0.3914, 0.1309, 0.0431], ["Ge", 0.1369, 0.8743, 0.0432], ["Ge", 0.3799, 0.6246, 0.0469], ["Ge", 0.639, 0.3784, 0.0477], ["Ge", 0.8877, 0.1286, 0.0459], ["Ge", 0.639, 0.8775, 0.0456], ["Ge", 0.8932, 0.6357, 0.0455], ["Ge", 0.9985, 0.2713, 0.0004], ["Ge", 0.2954, 0.972, 0.0003], ["Ge", 0.0291, 0.7423, 0.9913], ["Ge", 0.2327, 0.5241, 0.0009], ["Ge", 0.5403, 0.245, 0.9962], ["Ge", 0.7469, 0.0237, 0.9996], ["Ge", 0.5, 0.7593, 0.0019], ["Ge", 0.7896, 0.4844, 0.0053], ["O", 0.9634, 0.9795, 0.5257], ["O", 0.0376, 0.1241, 0.8703], ["Zr", 0.8765, 0.3269, 0.7629], ["Zr", 0.0344, 0.7738, 0.6455], ["O", 0.3235, 0.0474, 0.6914], ["O", 0.0502, 0.3758, 0.7433], ["O", 0.3401, 0.2697, 0.5134], ["O", 0.7113, 0.83, 0.7492], ["Zr", 0.5503, 0.9902, 0.5785], ["O", 0.8449, 0.9627, 0.8462], ["O", 0.1088, 0.6866, 0.6986], ["O", 0.5287, 0.3275, 0.8368], ["O", 0.5505, 0.7043, 0.95], ["O", 0.8718, 0.6432, 0.8647], ["O", 0.6332, 0.3698, 0.5505], ["O", 0.6048, 0.8664, 0.6455], ["O", 0.0461, 0.4721, 0.8918], ["O", 0.8888, 0.8953, 0.6324], ["O", 0.6674, 0.478, 0.8698], ["O", 0.1566, 0.4021, 0.6093], ["Hf", 0.7854, 0.6405, 0.7491], ["O", 0.6285, 0.129, 0.8659], ["Zr", 0.3985, 0.1915, 0.653], ["O", 0.3706, 0.4726, 0.8586], ["Hf", 0.9966, 0.297, 0.8891], ["O", 0.0282, 0.103, 0.6182], ["O", 0.8276, 0.4866, 0.7907], ["O", 0.0335, 0.5318, 0.5213], ["O", 0.6962, 0.668, 0.6872], ["O", 0.4659, 0.4856, 0.5265], ["O", 0.9341, 0.948, 0.7625], ["O", 0.1295, 0.6275, 0.9777], ["Zr", 0.0346, 0.5285, 0.7084], ["Zr", 0.4787, 0.038, 0.8217], ["O", 0.2042, 0.2925, 0.877], ["O", 0.3864, 0.8534, 0.9755], ["O", 0.3737, 0.3003, 0.711], ["O", 0.152, 0.6362, 0.6115], ["O", 0.402, 0.8358, 0.8356], ["O", 0.1332, 0.1414, 0.7758], ["O", 0.7977, 0.1571, 0.6152], ["O", 0.6126, 0.6019, 0.4806], ["O", 0.4376, 0.9433, 0.766], ["O", 0.5559, 0.3002, 0.9424], ["Zr", 0.5035, 0.7125, 0.6538], ["Hf", 0.78, 0.5396, 0.6461], ["O", 0.4388, 0.8578, 0.5767], ["O", 0.9119, 0.2449, 0.694], ["Hf", 0.3469, 0.2981, 0.8366], ["O", 0.6188, 0.1109, 0.9926], ["O", 0.2812, 0.7012, 0.8947], ["Hf", 0.7866, 0.3076, 0.5765], ["O", 0.4104, 0.6248, 0.7881], ["O", 0.3862, 0.631, 0.604], ["Zr", 0.0043, 0.0617, 0.8085], ["Zr", 0.6972, 0.6311, 0.9028], ["O", 0.3413, 0.8075, 0.656], ["Hf", 0.5327, 0.5135, 0.8254], ["O", 0.9017, 0.7677, 0.704], ["O", 0.3958, 0.1822, 0.7859], ["Zr", 0.8753, 0.015, 0.5814], ["O", 0.9734, 0.6397, 0.7687], ["Hf", 0.2873, 0.7727, 0.5863], ["O", 0.0374, 0.8314, 0.8248], ["O", 0.123, 0.9093, 0.6942], ["O", 0.5229, 0.9395, 0.9004], ["O", 0.6252, 0.6054, 0.6119], ["Zr", 0.2237, 0.5241, 0.891], ["Zr", 0.6545, 0.5594, 0.5504], ["O", 0.61, 0.1097, 0.779], ["Zr", 0.2889, 0.5037, 0.6345], ["O", 0.1416, 0.6134, 0.8349], ["O", 0.5421, 0.6683, 0.8671], ["Hf", 0.5325, 0.2524, 0.7484], ["O", 0.9759, 0.3512, 0.8244], ["O", 0.5216, 0.1667, 0.5983], ["Zr", 0.4418, 0.786, 0.9018], ["Hf", 0.755, 0.8638, 0.6802], ["O", 0.1383, 0.1274, 0.4944], ["Hf", 0.7428, 0.2043, 0.6779], ["O", 0.8112, 0.4962, 0.5775], ["O", 0.6238, 0.9139, 0.8208], ["O", 0.9611, 0.3266, 0.5811], ["O", 0.3039, 0.0973, 0.609], ["O", 0.993, 0.7961, 0.938], ["O", 0.3674, 0.1302, 0.8663], ["Zr", 0.0406, 0.8098, 0.7492], ["O", 0.888, 0.376, 0.9852], ["O", 0.5586, 0.1837, 0.6869], ["Zr", 0.9206, 0.8126, 0.878], ["O", 0.2144, 0.477, 0.6983], ["O", 0.8243, 0.284, 0.8962], ["Hf", 0.3262, 0.8848, 0.7167], ["O", 0.7492, 0.8018, 0.8997], ["O", 0.5225, 0.0539, 0.5172], ["O", 0.4716, 0.7648, 0.7204], ["O", 0.8437, 0.5084, 0.7101], ["O", 0.5171, 0.4301, 0.7629], ["O", 0.7528, 0.0299, 0.7053], ["Zr", 0.3685, 0.505, 0.74], ["Hf", 0.5255, 0.7788, 0.784], ["Zr", 0.2085, 0.1019, 0.8954], ["O", 0.7802, 0.1853, 0.5263], ["O", 0.6421, 0.6355, 0.7889], ["O", 0.8583, 0.3836, 0.4909], ["O", 0.0569, 0.234, 0.9492], ["O", 0.4287, 0.5523, 0.6809], ["O", 0.8648, 0.1559, 0.7898], ["Hf", 0.2018, 0.2689, 0.7388], ["O", 0.9207, 0.6473, 0.6241], ["Hf", 0.0282, 0.274, 0.6407], ["O", 0.2346, 0.733, 0.5254], ["Zr", 0.7492, 0.9954, 0.7768], ["O", 0.22, 0.8167, 0.7676], ["Hf", 0.977, 0.5322, 0.8295], ["Zr", 0.6932, 0.9773, 0.8893], ["Zr", 0.4629, 0.3074, 0.5572], ["O", 0.2846, 0.4728, 0.9505], ["O", 0.9756, 0.4503, 0.6527], ["O", 0.7164, 0.9577, 0.569], ["O", 0.7124, 0.2919, 0.7375], ["Zr", 0.2201, 0.7867, 0.8356], ["O", 0.7881, 0.0036, 0.9448], ["O", 0.1715, 0.214, 0.6744], ["O", 0.1453, 0.8779, 0.6069], ["Zr", 0.6529, 0.2963, 0.8874], ["O", 0.3805, 0.8782, 0.483], ["O", 0.2393, 0.0464, 0.9552], ["O", 0.7514, 0.7032, 0.5291], ["Hf", 0.1752, 0.0305, 0.6439], ["O", 0.2025, 0.9449, 0.8663], ["O", 0.7309, 0.3636, 0.6416], ["O", 0.2712, 0.3851, 0.7833], ["O", 0.7441, 0.5523, 0.9568], ["Zr", 0.02, 0.5122, 0.5864], ["O", 0.3916, 0.3565, 0.6149]]}, "structure_after_r2scan": {"lattice_angstrom": [[11.361, 0.0, 0.0], [0.0, 11.361, 0.0], [0.0, 0.0, 30.33]], "sites_fractional": [["Ge", 0.0154, 0.0307, 0.4758], ["Ge", 0.2356, 0.2271, 0.4683], ["Ge", 0.9713, 0.4837, 0.4709], ["Ge", 0.2626, 0.7754, 0.4705], ["Ge", 0.4751, 0.9868, 0.4653], ["Ge", 0.7722, 0.2594, 0.4726], ["Ge", 0.4858, 0.5079, 0.4648], ["Ge", 0.7207, 0.7217, 0.4691], ["Ge", 0.1201, 0.3742, 0.4264], ["Ge", 0.3652, 0.1201, 0.4184], ["Ge", 0.1154, 0.881, 0.4271], ["Ge", 0.3576, 0.6298, 0.4208], ["Ge", 0.6136, 0.3599, 0.4272], ["Ge", 0.8804, 0.1281, 0.4233], ["Ge", 0.625, 0.8781, 0.4245], ["Ge", 0.8699, 0.6233, 0.4226], ["Ge", 0.0018, 0.252, 0.3751], ["Ge", 0.2409, 0.9935, 0.3743], ["Ge", 0.998, 0.7507, 0.3769], ["Ge", 0.2429, 0.4957, 0.3754], ["Ge", 0.4962, 0.2453, 0.3747], ["Ge", 0.7526, 0.0001, 0.3765], ["Ge", 0.4992, 0.7502, 0.376], ["Ge", 0.7424, 0.4928, 0.3772], ["Ge", 0.125, 0.125, 0.3277], ["Ge", 0.375, 0.375, 0.3277], ["Ge", 0.125, 0.625, 0.3277], ["Ge", 0.375, 0.875, 0.3277], ["Ge", 0.625, 0.125, 0.3277], ["Ge", 0.875, 0.375, 0.3277], ["Ge", 0.625, 0.625, 0.3277], ["Ge", 0.875, 0.875, 0.3277], ["Ge", 0.0, 0.0, 0.2809], ["Ge", 0.25, 0.25, 0.2809], ["Ge", 0.0, 0.5, 0.2809], ["Ge", 0.25, 0.75, 0.2809], ["Ge", 0.5, 0.0, 0.2809], ["Ge", 0.75, 0.25, 0.2809], ["Ge", 0.5, 0.5, 0.2809], ["Ge", 0.75, 0.75, 0.2809], ["Ge", 0.125, 0.375, 0.2341], ["Ge", 0.375, 0.125, 0.2341], ["Ge", 0.125, 0.875, 0.2341], ["Ge", 0.375, 0.625, 0.2341], ["Ge", 0.625, 0.375, 0.2341], ["Ge", 0.875, 0.125, 0.2341], ["Ge", 0.625, 0.875, 0.2341], ["Ge", 0.875, 0.625, 0.2341], ["Ge", 0.0, 0.25, 0.1873], ["Ge", 0.25, 0.0, 0.1873], ["Ge", 0.0, 0.75, 0.1873], ["Ge", 0.25, 0.5, 0.1873], ["Ge", 0.5, 0.25, 0.1873], ["Ge", 0.75, 0.0, 0.1873], ["Ge", 0.5, 0.75, 0.1873], ["Ge", 0.75, 0.5, 0.1873], ["Ge", 0.125, 0.125, 0.1405], ["Ge", 0.375, 0.375, 0.1405], ["Ge", 0.125, 0.625, 0.1405], ["Ge", 0.375, 0.875, 0.1405], ["Ge", 0.625, 0.125, 0.1405], ["Ge", 0.875, 0.375, 0.1405], ["Ge", 0.625, 0.625, 0.1405], ["Ge", 0.875, 0.875, 0.1405], ["Ge", 0.0021, 0.9994, 0.0913], ["Ge", 0.2544, 0.2477, 0.091], ["Ge", 0.0018, 0.5024, 0.0936], ["Ge", 0.2487, 0.7506, 0.0931], ["Ge", 0.5034, 0.0009, 0.0915], ["Ge", 0.7533, 0.248, 0.0934], ["Ge", 0.5029, 0.4972, 0.092], ["Ge", 0.7509, 0.7502, 0.0913], ["Ge", 0.1304, 0.3816, 0.0466], ["Ge", 0.3848, 0.127, 0.041], ["Ge", 0.1272, 0.8748, 0.043], ["Ge", 0.3743, 0.6244, 0.0467], ["Ge", 0.6355, 0.3745, 0.0451], ["Ge", 0.8816, 0.1299, 0.044], ["Ge", 0.6332, 0.8807, 0.0422], ["Ge", 0.8846, 0.6314, 0.0447], ["Ge", 0.993, 0.2759, 0.9996], ["Ge", 0.2758, 0.9769, 0.9978], ["Ge", 0.0178, 0.7405, 0.9923], ["Ge", 0.2276, 0.5286, 0.9991], ["Ge", 0.5355, 0.2364, 0.9954], ["Ge", 0.7451, 0.0251, 0.9947], ["Ge", 0.4844, 0.764, 0.0017], ["Ge", 0.7843, 0.4834, 0.001], ["O", 0.9441, 0.994, 0.5253], ["O", 0.9967, 0.1586, 0.871], ["Zr", 0.8505, 0.3315, 0.7666], ["Zr", 0.9991, 0.7896, 0.6457], ["O", 0.2905, 0.0646, 0.6944], ["O", 0.0228, 0.3825, 0.7443], ["O", 0.3263, 0.2811, 0.5112], ["O", 0.676, 0.8497, 0.7513], ["Zr", 0.5228, 0.004, 0.579], ["O", 0.813, 0.979, 0.8489], ["O", 0.0686, 0.7004, 0.6984], ["O", 0.4912, 0.3444, 0.8383], ["O", 0.5244, 0.7059, 0.949], ["O", 0.8366, 0.6607, 0.8669], ["O", 0.6104, 0.3828, 0.5493], ["O", 0.5738, 0.8864, 0.6436], ["O", 0.0142, 0.4964, 0.8942], ["O", 0.8556, 0.9128, 0.6326], ["O", 0.628, 0.4946, 0.8708], ["O", 0.1279, 0.4177, 0.6105], ["Hf", 0.7538, 0.6594, 0.7487], ["O", 0.5914, 0.1453, 0.8678], ["Zr", 0.3673, 0.2103, 0.6525], ["O", 0.3338, 0.4959, 0.8569], ["Hf", 0.9553, 0.3234, 0.8936], ["O", 0.9987, 0.1206, 0.619], ["O", 0.8009, 0.5017, 0.7895], ["O", 0.0173, 0.5387, 0.5219], ["O", 0.6621, 0.6903, 0.6861], ["O", 0.4515, 0.5059, 0.5227], ["O", 0.9031, 0.9629, 0.7652], ["O", 0.1209, 0.6302, 0.976], ["Zr", 0.0023, 0.5389, 0.7112], ["Zr", 0.4417, 0.0585, 0.8222], ["O", 0.1709, 0.3175, 0.8778], ["O", 0.3663, 0.8543, 0.9766], ["O", 0.3433, 0.3175, 0.7104], ["O", 0.1223, 0.6525, 0.6111], ["O", 0.3608, 0.8707, 0.8408], ["O", 0.1009, 0.1477, 0.7785], ["O", 0.7633, 0.1695, 0.6158], ["O", 0.6131, 0.6009, 0.4752], ["O", 0.4041, 0.9577, 0.7678], ["O", 0.5184, 0.3112, 0.945], ["Zr", 0.4749, 0.729, 0.6547], ["Hf", 0.7487, 0.5591, 0.6451], ["O", 0.4039, 0.879, 0.5756], ["O", 0.8818, 0.2595, 0.6948], ["Hf", 0.3106, 0.3196, 0.837], ["O", 0.6295, 0.1206, 0.9756], ["O", 0.246, 0.7269, 0.8953], ["Hf", 0.7593, 0.3206, 0.5779], ["O", 0.3792, 0.6459, 0.787], ["O", 0.357, 0.6494, 0.6047], ["Zr", 0.9869, 0.0569, 0.8164], ["Zr", 0.6645, 0.6437, 0.9043], ["O", 0.3116, 0.8255, 0.6568], ["Hf", 0.4974, 0.5329, 0.8251], ["O", 0.8655, 0.7894, 0.7047], ["O", 0.3565, 0.202, 0.7848], ["Zr", 0.8477, 0.0314, 0.5802], ["O", 0.9408, 0.6579, 0.7692], ["Hf", 0.2568, 0.79, 0.587], ["O", 0.9974, 0.8439, 0.8287], ["O", 0.0904, 0.9236, 0.6949], ["O", 0.498, 0.9516, 0.9082], ["O", 0.5972, 0.6222, 0.6097], ["Zr", 0.19, 0.5476, 0.8923], ["Zr", 0.6324, 0.5751, 0.5483], ["O", 0.5739, 0.1277, 0.7796], ["Zr", 0.258, 0.5226, 0.6353], ["O", 0.1098, 0.6343, 0.8355], ["O", 0.511, 0.692, 0.8641], ["Hf", 0.5013, 0.2693, 0.7479], ["O", 0.941, 0.3736, 0.829], ["O", 0.489, 0.184, 0.5956], ["Zr", 0.4125, 0.8022, 0.9024], ["Hf", 0.7216, 0.8849, 0.6809], ["O", 0.1316, 0.1285, 0.4923], ["Hf", 0.7138, 0.2218, 0.6789], ["O", 0.7852, 0.5092, 0.5766], ["O", 0.5899, 0.9361, 0.824], ["O", 0.9331, 0.3405, 0.5828], ["O", 0.2754, 0.1074, 0.6116], ["O", 0.9698, 0.7939, 0.9405], ["O", 0.328, 0.1501, 0.8664], ["Zr", 0.0063, 0.8262, 0.7489], ["O", 0.8908, 0.3834, 0.9774], ["O", 0.5283, 0.2021, 0.686], ["Zr", 0.8822, 0.8314, 0.8841], ["O", 0.1837, 0.5012, 0.6984], ["O", 0.7836, 0.303, 0.8985], ["Hf", 0.2955, 0.9007, 0.7181], ["O", 0.7092, 0.8158, 0.8996], ["O", 0.5044, 0.0539, 0.5157], ["O", 0.4453, 0.7863, 0.7206], ["O", 0.8123, 0.5344, 0.7081], ["O", 0.483, 0.4456, 0.7639], ["O", 0.7217, 0.0487, 0.7072], ["Zr", 0.3347, 0.5213, 0.7402], ["Hf", 0.5, 0.7986, 0.7847], ["Zr", 0.1678, 0.1325, 0.8977], ["O", 0.767, 0.1989, 0.5266], ["O", 0.6101, 0.6499, 0.7875], ["O", 0.8499, 0.3918, 0.4868], ["O", 0.0484, 0.2355, 0.9475], ["O", 0.3991, 0.5699, 0.6817], ["O", 0.837, 0.167, 0.7928], ["Hf", 0.178, 0.2694, 0.7418], ["O", 0.8878, 0.6639, 0.6225], ["Hf", 0.0002, 0.2907, 0.6428], ["O", 0.2162, 0.7523, 0.5244], ["Zr", 0.7214, 0.0179, 0.7794], ["O", 0.1846, 0.8348, 0.7695], ["Hf", 0.9425, 0.5544, 0.8308], ["Zr", 0.6604, 0.9968, 0.892], ["Zr", 0.439, 0.3286, 0.5572], ["O", 0.2735, 0.4838, 0.9472], ["O", 0.948, 0.4677, 0.6536], ["O", 0.6909, 0.9731, 0.568], ["O", 0.6832, 0.3073, 0.7389], ["Zr", 0.1815, 0.8119, 0.8373], ["O", 0.794, 0.9933, 0.9409], ["O", 0.1423, 0.2283, 0.6761], ["O", 0.1129, 0.8934, 0.6078], ["Zr", 0.6121, 0.313, 0.8893], ["O", 0.3938, 0.8576, 0.4767], ["O", 0.2194, 0.0367, 0.9494], ["O", 0.7316, 0.7162, 0.5269], ["Hf", 0.1427, 0.0448, 0.6457], ["O", 0.1407, 0.9883, 0.8573], ["O", 0.7034, 0.3806, 0.6419], ["O", 0.2366, 0.4006, 0.7825], ["O", 0.7288, 0.5571, 0.955], ["Zr", 0.9918, 0.5263, 0.587], ["O", 0.3619, 0.3745, 0.6145]]}, "definitions": "The barrier for holes is the channel's valence edge less the insulator's, and that for electrons is the insulator's conduction edge less the channel's. By our own rule, the glass's valence edge passes over one filled level for every 20 anions, which in oxides usually puts it 0.2 to 0.7 eV under the highest, and with nitrogen can put it further. Its conduction edge passes over up to as many empty levels that are spread over fewer than ten atoms.", "run_times": ["r²SCAN and HSE06 on the channel's crystal in our DFT code (8 atoms): 44 s on 16 vCPUs (Intel Xeon).", "melt, quench and vibrations of the glass with PET-MAD, 6 runs (99 atoms): 1,718 to 1,877 s each on 4 vCPUs (AMD EPYC).", "r²SCAN relaxation of the glass in our DFT code, 6 runs (99 atoms): 141 to 843 s each on 16 vCPUs (AMD EPYC, Intel Xeon).", "levels of the glass in our DFT code, once with HSE06 and twice with dielectric-dependent PBE0, 6 runs (99 atoms): 269 to 452 s each on 16 vCPUs (AMD EPYC).", "melt and quench of the insulator on the channel with PET-MAD, 10 runs (224 atoms): 1,155 to 3,379 s each on 16 vCPUs (AMD EPYC).", "r²SCAN relaxation of the stack in our DFT code, 10 runs (224 atoms): 191 to 580 s each on 16 vCPUs (AMD EPYC, Intel Xeon)."]}